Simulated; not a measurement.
{"material": "amorphous SiO₂/largely crystalline HfO₂ with an oxide layer of 50% Gd and 50% Yb", "family": "dipole layers between amorphous silica and largely crystalline hafnia", "design": {"dopant": "Gd", "codopant": "Yb", "share": 50}, "added_cations_1e14_per_cm2": {"Gd": 3.63, "Yb": 3.63}, "method": "Learned potentials made this structure. NEP89 quenched the two films, and PET-MAD relaxed them, and then, with every mass set to 25 u, melted the middle of the stack at 5000 K, held it at 3200 K for 4.5 ps, cooled it to 1400 K in 9 ps and then to 100 K, and relaxed it. r²SCAN in VASP at 420 eV (PAW, Γ point, dipole correction) then relaxed it for up to 12 steps, towards 0.12 eV/Å. Atoms tagged 0 stayed where the potentials put them, and those tagged 2 moved as one body. A threshold shift is the vacuum step of a blank, which is the same stack with a layer of HfO₂, less this stack's. The learned potential is poor for open 4f shells, so it melted Y in place of Gd, and only the DFT relaxation tells the two apart. There Gd is trivalent, with its 4f electrons held in the core, so their levels are left out of the gap. The learned potential is poor for open 4f shells, so it melted Lu in place of Yb, and only the DFT relaxation tells the two apart. There Yb is trivalent, with its 4f electrons held in the core, so their levels are left out of the gap. Our DFT code has no PAW file of Eu, Gd or Yb with 4f in the core, so VASP calculated these cells. The undoped ones are our DFT code's.", "check_against_measurements": "This method missed its check: for six elements, differences between mean shifts were 0.32 V off, where 0.25 was allowed and predicting no change gives 0.44. That supports a large change's direction, and not its size. The other quantities are unchecked. Measured with Gd alone, in other stacks: about −0.35 V from a cap of unknown dose, though +0.11 V without the gate's silicon overlayer (Caraveo-Frescas et al., Applied Physics Letters, 2012). No measured shift was compared for Yb.", "limits": "There is no silicon channel, gate metal or fixed charge, and the layer was put at the interface by hand. The potentials have no explicit long-range electrostatics. PET-MAD's energies favour large dipoles more than r²SCAN's do, so it probably exaggerates differences between layers. The slab's free faces can set its gap. The melt's height is fixed by an assumed volume for each oxide, which the added thickness mostly repeats.", "note": "This is one small glass. Its step scatters from glass to glass by 0.6 to 1.2 V, depending on the layer, so only the mean of many is a prediction. A state's shares are of its weight inside VASP's PAW spheres, and another division would give other shares.", "zero_of_the_shifts": "The blank only adds HfO₂ to HfO₂, which should shift nothing, yet its vacuum step lies 0.26 ± 0.05 V from that of the stack with no layer, for an unknown cause. So the zero of these shifts is unsure by about that much, and those from the blank were mostly more negative than the measured ones.", "threshold_shift_of_all_cells_V": {"mean": -0.424, "standard_error": 0.083, "cells": 128, "mean_from_the_stack_with_no_layer": -0.159}, "r2SCAN": {"vacuum_step_hafnia_less_silica_eV": -3.851, "slab_gap_eV": 2.197, "highest_filled_state_shares": {"O": 0.94, "Si": 0.01, "Hf": 0.0, "Gd": 0.03, "Yb": 0.03}, "lowest_empty_state_shares": {"O": 0.15, "Si": 0.0, "Hf": 0.85, "Gd": 0.0, "Yb": 0.0}, "threshold_shift_V": 2.575, "largest_force_left_eV_per_angstrom": 0.259, "dopants": {"Gd": {"effective_coordination_number": 5.0, "oxygen_bond_angstrom": 2.253, "share_of_its_oxygens_on_Si": 0.5, "share_of_its_oxygens_on_Hf": 0.44}, "Yb": {"effective_coordination_number": 4.83, "oxygen_bond_angstrom": 2.187, "share_of_its_oxygens_on_Si": 0.58, "share_of_its_oxygens_on_Hf": 0.37}}, "Si_O_Si_bridges": 40, "oxygens_on_one_Si": 16, "O_O_bonds": 0}, "structure_from_the_learned_potentials": {"cell_angstrom": [10.5, 10.5, 29.0], "elements": "O O O O O O Si O Si Si Si O O O O O Si Si Si O O O O O O Si Si Si O O O Si O O O O Si O O O O Si O O O O Si Si O O Si Si O O Si O O O O O Si Si Si Si O O O Si O O O Si O O Hf O O Hf Hf Hf O O O Hf O O O O Hf O O O Hf O O Hf O O O O Hf O Hf O O Hf O O O O O O Hf Hf Hf O Hf Hf O O O Hf Hf O Hf O O O Hf O Hf O O O O O O O O Hf Hf O O Hf Gd O Gd O Yb O O O O Gd O O Yb O O O Gd Yb O Yb", "tags": "01000110010010111010110110011101111010000110111101110000110000011010101022221112112112212212212122211122122221112211111112221112121121212122221111111111111111111111", "positions_angstrom": [[2.609, 7.785, 8.108], [6.736, 8.481, 11.646], [5.663, 5.964, 8.325], [4.306, 8.141, 6.16], [8.296, 1.01, 5.996], [4.1, 8.936, 11.61], [8.455, 3.473, 14.122], [8.242, 5.737, 7.32], [5.286, 4.387, 8.259], [0.177, 3.422, 11.912], [10.488, 8.053, 6.274], [6.395, 3.799, 7.25], [6.749, 7.576, 15.882], [2.153, 3.563, 5.54], [5.212, 3.76, 9.723], [1.344, 9.806, 9.032], [3.867, 2.92, 10.173], [8.825, 5.439, 5.834], [1.336, 8.227, 8.95], [3.838, 4.085, 7.597], [4.092, 1.519, 9.334], [3.895, 6.258, 11.133], [0.274, 1.742, 5.83], [8.211, 4.962, 14.709], [4.491, 4.784, 14.42], [6.728, 1.001, 6.327], [0.624, 3.317, 6.074], [7.065, 0.761, 13.928], [7.706, 7.037, 9.563], [9.93, 0.197, 10.658], [6.477, 1.127, 7.955], [5.332, 0.518, 8.983], [0.704, 2.05, 12.496], [5.904, 0.108, 10.438], [3.79, 2.972, 11.765], [6.797, 8.0, 7.344], [1.065, 3.294, 9.159], [1.538, 8.068, 5.756], [9.853, 0.628, 8.024], [2.889, 5.972, 6.085], [6.051, 10.086, 5.903], [3.091, 7.598, 11.468], [1.232, 1.721, 9.29], [4.785, 4.361, 5.18], [1.043, 10.019, 13.797], [2.516, 3.781, 9.705], [6.128, 1.744, 16.557], [0.257, 0.446, 9.342], [9.567, 6.902, 5.536], [10.446, 3.686, 10.304], [5.599, 9.62, 11.687], [7.778, 7.335, 11.143], [9.976, 4.324, 5.504], [4.895, 9.647, 8.224], [7.15, 6.618, 8.137], [6.222, 2.207, 5.343], [2.43, 7.251, 12.933], [1.735, 7.767, 10.484], [7.487, 4.775, 5.071], [0.604, 3.731, 7.628], [3.409, 4.463, 6.063], [5.507, 8.925, 6.906], [6.265, 3.812, 5.629], [3.928, 3.662, 15.461], [5.873, 0.059, 13.047], [0.049, 7.833, 7.926], [9.206, 3.702, 12.672], [2.859, 7.511, 6.524], [7.685, 6.019, 12.033], [9.984, 9.557, 5.925], [9.317, 7.85, 11.43], [9.77, 0.587, 6.417], [8.872, 3.573, 21.915], [1.88, 8.824, 21.922], [7.123, 10.237, 22.4], [3.623, 1.178, 23.929], [8.687, 8.611, 17.746], [10.38, 9.797, 18.01], [1.839, 3.943, 19.475], [5.374, 2.325, 23.503], [4.54, 8.487, 17.087], [3.159, 2.381, 19.348], [3.628, 8.869, 23.88], [1.978, 0.836, 19.884], [0.789, 3.748, 17.617], [1.876, 6.102, 22.112], [7.126, 6.428, 23.925], [6.631, 8.109, 19.307], [7.124, 4.987, 22.399], [1.875, 3.574, 21.918], [8.542, 5.915, 17.948], [5.378, 3.571, 21.916], [3.624, 10.237, 22.404], [3.43, 7.762, 19.559], [8.874, 8.822, 21.919], [5.226, 6.718, 19.809], [0.126, 6.428, 23.927], [5.373, 0.85, 22.115], [7.125, 1.179, 23.925], [0.577, 2.398, 19.9], [9.652, 2.494, 17.166], [1.824, 6.21, 18.25], [8.874, 2.325, 23.5], [3.626, 3.62, 23.874], [1.935, 9.93, 18.492], [1.877, 7.573, 23.505], [1.875, 0.852, 22.114], [0.124, 1.18, 23.927], [3.627, 6.426, 23.925], [10.478, 0.035, 20.22], [3.39, 5.243, 20.292], [3.785, 0.099, 20.37], [0.125, 10.239, 22.403], [3.625, 4.987, 22.399], [8.524, 7.262, 19.358], [0.458, 5.244, 20.32], [5.302, 1.464, 19.822], [1.731, 5.146, 16.433], [7.121, 5.644, 20.221], [5.596, 5.85, 18.082], [0.372, 5.865, 15.282], [5.376, 7.574, 23.501], [1.875, 2.325, 23.503], [0.124, 8.87, 23.878], [2.695, 8.164, 17.627], [2.84, 6.933, 15.939], [7.148, 0.806, 20.355], [8.875, 0.849, 22.112], [1.614, 6.947, 20.173], [5.373, 8.822, 21.916], [9.031, 1.67, 20.105], [10.48, 7.926, 19.56], [5.376, 6.099, 22.11], [5.82, 3.244, 19.317], [7.122, 8.87, 23.875], [0.839, 8.562, 16.727], [7.125, 3.621, 23.877], [7.262, 2.889, 16.878], [0.122, 3.621, 23.874], [0.125, 4.989, 22.4], [8.876, 7.574, 23.504], [8.876, 6.101, 22.113], [5.692, 0.847, 17.882], [7.112, 4.4, 18.478], [9.668, 6.062, 12.779], [8.777, 3.316, 18.956], [0.989, 1.506, 14.503], [4.836, 2.363, 15.794], [6.541, 9.185, 17.25], [2.364, 3.334, 15.088], [7.207, 2.419, 13.935], [8.484, 0.142, 13.654], [6.687, 0.504, 15.599], [1.294, 8.031, 14.58], [0.365, 0.952, 16.746], [8.943, 0.862, 18.258], [9.836, 9.678, 12.442], [9.573, 2.734, 15.145], [9.675, 7.845, 14.096], [3.729, 4.548, 16.818], [8.79, 6.827, 15.83], [4.962, 6.425, 16.038], [1.052, 4.71, 12.418], [3.242, 4.858, 12.499]]}, "structure_after_r2SCAN": {"cell_angstrom": [10.5, 10.5, 29.0], "elements": "O O O O O O Si O Si Si Si O O O O O Si Si Si O O O O O O Si Si Si O O O Si O O O O Si O O O O Si O O O O Si Si O O Si Si O O Si O O O O O Si Si Si Si O O O Si O O O Si O O Hf O O Hf Hf Hf O O O Hf O O O O Hf O O O Hf O O Hf O O O O Hf O Hf O O Hf O O O O O O Hf Hf Hf O Hf Hf O O O Hf Hf O Hf O O O Hf O Hf O O O O O O O O Hf Hf O O Hf Gd O Gd O Yb O O O O Gd O O Yb O O O Gd Yb O Yb", "tags": "01000110010010111010110110011101111010000110111101110000110000011010101022221112112112212212212122211122122221112211111112221112121121212122221111111111111111111111", "positions_angstrom": [[2.609, 7.785, 8.108], [6.72, 8.484, 11.65], [5.663, 5.964, 8.325], [4.306, 8.141, 6.16], [8.296, 1.01, 5.996], [4.081, 8.922, 11.572], [8.379, 3.44, 14.089], [8.242, 5.737, 7.32], [5.286, 4.387, 8.259], [0.128, 3.36, 11.869], [10.488, 8.053, 6.274], [6.395, 3.799, 7.25], [6.654, 7.531, 15.825], [2.153, 3.563, 5.54], [5.201, 3.738, 9.719], [1.311, 9.785, 9.124], [3.857, 2.889, 10.146], [8.825, 5.439, 5.834], [1.327, 8.212, 8.946], [3.838, 4.085, 7.597], [4.069, 1.503, 9.294], [3.941, 6.249, 11.053], [0.274, 1.742, 5.83], [8.08, 4.885, 14.732], [4.455, 4.715, 14.353], [6.728, 1.001, 6.327], [0.624, 3.317, 6.074], [7.025, 0.736, 13.888], [7.683, 7.008, 9.575], [9.844, 0.243, 10.632], [6.477, 1.127, 7.955], [5.327, 0.522, 8.962], [0.583, 1.949, 12.426], [5.897, 0.119, 10.427], [3.782, 2.911, 11.745], [6.797, 8.0, 7.344], [1.051, 3.293, 9.149], [1.538, 8.068, 5.756], [9.853, 0.628, 8.024], [2.889, 5.972, 6.085], [6.051, 10.086, 5.903], [3.106, 7.565, 11.405], [1.224, 1.721, 9.317], [4.785, 4.361, 5.18], [1.014, 9.983, 13.686], [2.499, 3.784, 9.727], [5.985, 1.675, 16.471], [0.233, 0.455, 9.346], [9.567, 6.902, 5.536], [10.398, 3.679, 10.276], [5.572, 9.617, 11.648], [7.748, 7.332, 11.136], [9.976, 4.324, 5.504], [4.895, 9.647, 8.224], [7.15, 6.618, 8.137], [6.222, 2.207, 5.343], [2.478, 7.155, 12.882], [1.718, 7.7, 10.474], [7.487, 4.775, 5.071], [0.604, 3.731, 7.628], [3.409, 4.463, 6.063], [5.507, 8.925, 6.906], [6.265, 3.812, 5.629], [3.847, 3.593, 15.369], [5.834, 0.031, 13.027], [0.049, 7.833, 7.926], [9.184, 3.692, 12.675], [2.859, 7.511, 6.524], [7.695, 6.03, 12.058], [9.984, 9.557, 5.925], [9.299, 7.86, 11.355], [9.77, 0.587, 6.417], [8.737, 3.441, 21.777], [1.744, 8.692, 21.784], [6.987, 10.106, 22.263], [3.487, 1.046, 23.792], [8.581, 8.519, 17.688], [10.282, 9.684, 17.916], [1.719, 3.826, 19.315], [5.239, 2.193, 23.365], [4.435, 8.429, 17.017], [3.048, 2.276, 19.247], [3.493, 8.737, 23.743], [1.855, 0.737, 19.758], [0.721, 3.67, 17.477], [1.74, 5.97, 21.975], [6.99, 6.297, 23.787], [6.506, 7.994, 19.196], [6.989, 4.856, 22.261], [1.74, 3.442, 21.78], [8.43, 5.81, 17.878], [5.242, 3.439, 21.778], [3.488, 10.105, 22.266], [3.328, 7.609, 19.461], [8.739, 8.69, 21.781], [5.129, 6.585, 19.68], [-0.01, 6.296, 23.789], [5.238, 0.719, 21.977], [6.989, 1.047, 23.787], [0.445, 2.28, 19.704], [9.615, 2.398, 17.111], [1.704, 6.095, 18.133], [8.738, 2.194, 23.362], [3.49, 3.488, 23.737], [1.82, 9.781, 18.442], [1.741, 7.441, 23.367], [1.74, 0.72, 21.976], [-0.012, 1.048, 23.79], [3.491, 6.295, 23.788], [10.357, -0.073, 20.115], [3.252, 5.108, 20.183], [3.648, 0.008, 20.263], [-0.011, 10.107, 22.265], [3.49, 4.856, 22.261], [8.406, 7.162, 19.254], [0.349, 5.095, 20.204], [5.16, 1.397, 19.714], [1.655, 5.065, 16.278], [6.985, 5.535, 20.124], [5.51, 5.751, 17.955], [0.317, 5.779, 15.124], [5.24, 7.442, 23.363], [1.739, 2.193, 23.365], [-0.012, 8.738, 23.74], [2.609, 8.058, 17.549], [2.773, 6.83, 15.879], [7.008, 0.669, 20.241], [8.739, 0.717, 21.975], [1.499, 6.793, 20.033], [5.238, 8.69, 21.778], [8.88, 1.532, 19.956], [10.361, 7.78, 19.48], [5.24, 5.968, 21.972], [5.745, 3.151, 19.248], [6.987, 8.739, 23.737], [0.743, 8.455, 16.657], [6.989, 3.49, 23.739], [7.064, 2.854, 16.804], [-0.014, 3.489, 23.736], [-0.011, 4.857, 22.262], [8.74, 7.442, 23.366], [8.74, 5.969, 21.975], [5.544, 0.783, 17.799], [7.012, 4.294, 18.35], [9.754, 6.058, 12.645], [8.652, 3.189, 18.851], [0.959, 1.457, 14.43], [4.683, 2.241, 15.683], [6.438, 9.122, 17.161], [2.279, 3.326, 14.972], [7.128, 2.394, 13.879], [8.472, 0.157, 13.652], [6.615, 0.456, 15.544], [1.285, 8.006, 14.475], [0.314, 0.856, 16.724], [8.816, 0.737, 18.136], [9.77, 9.678, 12.369], [9.474, 2.673, 15.131], [9.65, 7.832, 14.009], [3.643, 4.46, 16.734], [8.723, 6.77, 15.722], [4.894, 6.352, 15.91], [1.068, 4.6, 12.372], [3.231, 4.829, 12.381]]}, "run_times": ["melt and quench of 2 cells with the learned potential PET-MAD, 64 runs (164 atoms): 2,868 to 4,470 s each on 4 vCPUs (AMD EPYC, Intel Xeon).", "r²SCAN relaxation in VASP, 128 runs (164 atoms): 917 to 5,126 s each on 16 vCPUs (AMD EPYC, Intel Xeon).", "HSE06 single point in VASP, 4 runs (164 atoms): 1,371 to 2,022 s each on 16 vCPUs (AMD EPYC, Intel Xeon)."]}